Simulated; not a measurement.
{"formula": "YScO3", "space_group": "Pnma", "property": "dielectric response", "method": {"name": "r²SCAN perturbation theory, at 0 K", "program": "dft", "known_error": "In our tests against measurements, in r²SCAN, electronic permittivities under 5, in transition metals' compounds, were typically 10% off (4 crystals), and static ones from 20 to 40 were 16% off (20, mostly measured at room temperature)."}, "notes": ["The indices and the reflectance, at normal incidence, hold well below the gap and above the vibrations, and the polarisability is by Clausius and Mossotti's relation. A single permittivity is a mean over directions, and the single index and the reflectance follow from the mean electronic permittivity. The principal indices are listed lowest first, and the birefringence is their spread.", "Tensors have x along a and y in the plane of a and b, and a Born tensor is that of the atom at its site's listed position, with a row for each direction of the field. An element's sites are numbered in the structure's order.", "The listed frequencies are harmonic, at Γ and transverse, with each degenerate set given once. Stability away from Γ wasn't calculated.", "The remaining notes are on the crystal's structure and ground state.", "The gap in r²SCAN is typically 20 to 30% too narrow, by our tests."], "values": {"static_permittivity": 26.1, "electronic_permittivity": 4.35, "ionic_permittivity": 21.7, "refractive_index": 2.08, "principal_refractive_indices": [2.049, 2.102, 2.103], "birefringence": 0.054, "reflectance_below_the_gap": 0.124, "electronic_polarisability_Å3_per_formula_unit": 7.71, "static_permittivity_tensor": [[20.8, 0, 0], [0, 33.4, 0], [0, 0, 24.0]], "electronic_permittivity_tensor": [[4.42, 0, 0], [0, 4.2, 0], [0, 0, 4.42]], "born_charges_e": [{"site": "Y", "mean": 3.78, "tensor": [[3.94, 0, 0.12], [0, 3.45, 0], [0.23, 0, 3.96]]}, {"site": "Sc", "mean": 3.97, "tensor": [[4.06, -0.12, 0.08], [-0.15, 3.85, 0.07], [0.18, 0.23, 3.99]]}, {"site": "O1", "mean": -2.59, "tensor": [[-2.18, 0, -0.43], [0, -2.99, 0], [-0.39, 0, -2.61]]}, {"site": "O2", "mean": -2.58, "tensor": [[-2.91, 0.21, 0.44], [0.23, -2.16, 0.04], [0.41, 0.01, -2.67]]}], "infrared_active_frequencies_cm-1": [116, 122, 140, 188, 197, 218, 247, 285, 292, 294, 307, 343, 344, 352, 381, 384, 388, 441, 443, 467, 474, 500, 502, 544, 562], "permittivity_that_each_adds": [6.66, 0.41, 0.55, 3.15, 0.07, 1.82, 0.16, 1.56, 0.61, 0.95, 0.21, 1.42, 0.13, 0.54, 0.41, 0.75, 1.15, 0.26, 0.44, 0.03, 0.12, 0.16, 0.0, 0.13, 0.03], "other_optical_frequencies_cm-1": [96, 128, 140, 147, 151, 158, 170, 210, 223, 236, 250, 270, 307, 314, 324, 335, 353, 379, 387, 432, 437, 448, 459, 467, 473, 491, 506, 508, 541, 611, 664, 666], "highest_polar_longitudinal_frequency_cm-1": 705}, "measured": ["Measured on YScO3 (amorphous): static permittivity 17 (film)."], "structure": {"cell": {"a": 5.712, "b": 7.912, "c": 5.42}, "sites": [["Y", "4c", 0.0631, 0.25, 0.4801], ["Sc", "4a", 0, 0, 0], ["O", "4c", 0.4433, 0.25, 0.6294], ["O", "8d", 0.194, 0.5678, 0.6912]], "relaxed_in": "r²SCAN", "starting_structure": "a calculated one from the Materials Project"}, "ground_state": {"method": "r²SCAN", "program": "dft", "energy_above_hull_meV_per_atom": 15, "magnetic_order": "none"}, "notes_on_the_results": {"notes": ["Of the 21.7 that the ions add to the mean permittivity, 6.66 comes from the vibration at 116 cm⁻¹ (kinetic energy 71% O and 21% Y), 3.15 from that at 188 cm⁻¹ (53% O, 35% Y and 12% Sc) and 1.82 from that at 218 cm⁻¹ (49% O, 33% Y and 18% Sc). The polar vibrations' mean frequency, weighted by what each adds and taken over inverse squares, is 169 cm⁻¹.", "The lowest optical vibration's kinetic energy is 48% Y, 39% O and 12% Sc, and the highest one's 100% O.", "The structure's symmetry forbids piezoelectricity."]}, "run_times": {"this_property": ["r²SCAN DFPT Γ-point phonons, permittivity and Born charges with their ground state (20 atoms, 36 k-points, 144-point k-mesh for the field's response in a reduced basis): 5.2 min on 16 vCPUs (Intel Xeon)."]}}